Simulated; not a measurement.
{"formula": "Li3Sc(BO3)2", "space_group": "P2_1/c", "property": "Seebeck coefficient against doping and temperature", "of": {"carriers": "holes"}, "method": {"name": "Boltzmann equation at a constant relaxation time, on r²SCAN's bands with spin–orbit coupling", "program": "The DFT code and BoltzTraP2 26.3.1", "known_error": "In our only tests with gaps over 1 eV in r²SCAN, on three oxides and TiCoSb, whose gaps reach 2.2 eV, it fell short of all 14 measured coefficients, typically by a third. Our checks add no k-points between the lines that a note describes, so a value can occasionally be off by several times what they show, above all where many bands cross near an edge, as in a supercell."}, "notes": ["Each mass is that of one parabolic band with as many holes and the same conductivity or Seebeck coefficient.", "The values without an axis are for grains of all orientations side by side. In so low a symmetry the axes are the conductivity's principal ones, which are found anew at each doping and temperature.", "While one sign of carrier conducts, the coefficient depends on how the relaxation time changes with energy, and not on its length. The second set of values has scattering in proportion to the density of states, which in doped crystals missed measurements by more, nearly always falling short, and sometimes had the wrong sign.", "Doping only moves the Fermi level in the static crystal's bands, which is crude at 10²¹ per cm³. Phonon drag and polarons are left out, and whether the crystal can be so doped or so heated isn't calculated.", "The remaining notes are on the crystal's structure and ground state.", "The gap in r²SCAN is typically 20 to 30% too narrow, by our tests."], "caution": "Some of these results are doubtful; see the notes after them.", "structure": {"cell": {"a": 4.764, "b": 5.928, "c": 9.383, "beta": 119.84}, "sites": [["Li", "2a", 0, 0, 0], ["Li", "4e", 0.3128, 0.2509, 0.2965], ["Sc", "2c", 0, 0, 0.5], ["B", "4e", 0.3908, 0.6931, 0.3757], ["O", "4e", 0.1224, 0.7357, 0.3898], ["O", "4e", 0.3072, 0.2477, 0.4966], ["O", "4e", 0.3709, 0.5832, 0.2412]], "relaxed_in": "r²SCAN", "starting_structure": "a measured one from the Crystallography Open Database"}, "values": {"net_doping_per_cm3": [1e+18, 1e+19, 1e+20, 1e+21], "seebeck_coefficient_microvolt_per_K": {"300 K": [708, 510, 316, 144], "600 K": [793, 594, 397, 203], "900 K": [830, 631, 433, 236]}, "seebeck_coefficient_with_scattering_by_density_of_states_microvolt_per_K": {"300 K": [624, 426, 235, 89], "600 K": [732, 534, 337, 153], "900 K": [784, 585, 387, 194]}, "seebeck_coefficient_by_axis_microvolt_per_K": {"best conducting": {"300 K": [704, 506, 312, 139], "600 K": [786, 588, 390, 196], "900 K": [820, 622, 424, 226]}, "second": {"300 K": [738, 539, 344, 161], "600 K": [811, 612, 414, 217], "900 K": [845, 646, 448, 250]}, "third": {"300 K": [686, 488, 296, 135], "600 K": [787, 589, 391, 202], "900 K": [834, 636, 438, 243]}}, "conductivity_over_relaxation_time_1e18_per_ohm_m_s": {"300 K": [0.0074, 0.074, 0.73, 6.7], "600 K": [0.0058, 0.058, 0.58, 5.4], "900 K": [0.0045, 0.045, 0.44, 4.2]}, "conductivity_over_relaxation_time_by_axis_1e18_per_ohm_m_s": {"best conducting": {"300 K": [0.013, 0.13, 1.3, 12], "600 K": [0.01, 0.1, 0.99, 9.1], "900 K": [0.0074, 0.074, 0.74, 6.9]}, "second": {"300 K": [0.005, 0.05, 0.5, 5.3], "600 K": [0.0047, 0.047, 0.47, 4.5], "900 K": [0.0039, 0.039, 0.39, 3.7]}, "third": {"300 K": [0.004, 0.04, 0.38, 3.1], "600 K": [0.0028, 0.028, 0.27, 2.5], "900 K": [0.0021, 0.021, 0.21, 2.0]}}, "fermi_level_below_the_valence_band_top_eV": {"300 K": [-0.14, -0.08, -0.02, 0.06], "600 K": [-0.35, -0.23, -0.11, 0.02], "900 K": [-0.59, -0.41, -0.23, -0.04]}, "conductivity_mass_in_electron_masses": {"300 K": [3.8, 3.8, 3.8, 4.2], "600 K": [4.9, 4.9, 4.9, 5.2], "900 K": [6.3, 6.3, 6.4, 6.7]}, "seebeck_mass_in_electron_masses": {"300 K": [5.3, 5.3, 5.4, 5.8], "600 K": [5.1, 5.1, 5.1, 4.9], "900 K": [4.5, 4.5, 4.5, 4.3]}, "highest_power_factor_over_relaxation_time_1e10_W_per_m_K2_s": {"300 K": 14, "600 K": 22, "900 K": 23}, "doping_at_that_power_factor_per_cm3": {"300 K": 1e+21, "600 K": 1e+21, "900 K": 1e+21}, "seebeck_coefficient_at_that_power_factor_microvolt_per_K": {"300 K": 147, "600 K": 203, "900 K": 236}, "gap_of_these_bands_eV": 5.28}, "ground_state": {"method": "r²SCAN", "program": "dft", "energy_above_hull_meV_per_atom": 0, "magnetic_order": "none"}, "notes_on_the_results": {"notes": ["The bands have a gap of 5.28 eV, against a gap of 5.28 eV without spin–orbit coupling.", "Within 0.3 eV of their top, the valence bands have maxima at the zone-boundary point k = (0.5, 0, 0) (one valley), at the zone-boundary point k = (0.5, 0.5, −0.5) (one valley, 0.07 eV lower), at the zone-boundary point k = (0.5, 0, 0) (one valley, 0.09 eV lower), at a point near k = (0.46, 0, −0.61) (2 valleys, 0.24 eV lower) and further off at other points. Here k is in the reciprocal axes of the conventional cell. Valleys with a barrier of under 15 meV between them count as one. Where two bands cross, the interpolation can make the crossing look like a valley.", "The sums count the calculated bands' states within 1.2 eV of the band edges, with BoltzTraP2's limit on the Fermi function's argument (fd._FD_XMAX) set to 60. For the second set, our script finds the mean squared velocity at each energy in bins of 0.005 meV, on up to eight randomly shifted k-meshes.", "BoltzTraP2 interpolated the bands from 562 k-points that symmetry leaves distinct, and misses further points near the edges by about 1 meV. The crystal's lattice planes lie up to 8.1 Å apart, so each k-point near a band edge was put on a line of 12 across the zone, at right angles to those planes. As a check, the sums were repeated with lines of half as many, and with a Fourier series that is smoother from one line to the next, each time with other random shifts. That changes the given tables of Seebeck coefficients and conductivities by 2% or less, with a coefficient's size taken as at least 86 μV/K and at most 500.", "The highest power factor is sought among the dopings of 10¹⁷ to 10²¹ per cm³ that give the coefficient the carriers' own sign, and leave the Fermi level within 0.5 eV of the gap. At 600 and 900 K it is still rising at one of those limits."]}, "run_times": {"this_property": ["r²SCAN+SOC single point with band energies, 2 runs (24 atoms, 40 k-points): 16 s (bands at 57 k-points) and 42 s (bands at 148 k-points) on 16 vCPUs (Intel Xeon).", "r²SCAN+SOC single point with band energies, 2 runs (24 atoms, 40 k-points): 60 s (bands at 198 k-points) and 1.7 min (bands at 197 k-points) on 16 vCPUs (Intel Xeon).", "BoltzTraP2, band interpolation and Boltzmann transport, 3 runs (24 atoms, 19 bands): from 28 s to 37 s (both of those: 562 irreducible k-points) on 4 vCPUs (AMD EPYC), summing to 95 s.", "BoltzTraP2, band interpolation and search for valleys (24 atoms, 19 bands, 173 irreducible k-points): 2 s on 4 vCPUs (AMD EPYC).", "Together these used 65 vCPU-minutes."]}}